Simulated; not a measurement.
{"formula": "FeF2", "space_group": "P4_2/mnm", "property": "the formation energy and the cohesive energy", "method": {"name": "the RPA on formation and cohesion, starting from the crystal as relaxed in r²SCAN+U (U = 2.5 eV on Fe)", "program": "VASP 6.6.1", "as_run": ["VASP calculated the energy by the RPA, with exact exchange, on r²SCAN's orbitals, for the structure that r²SCAN+U relaxed, and moved no atom."], "by_quantity": ["formation energy: RPA; from ferromagnetic bcc Fe and F₂ molecules", "cohesive energy: RPA"], "in_general": "Exact exchange plus correlation in the random-phase approximation (RPA), on r²SCAN's orbitals, for the relaxed crystal, its elements and most free atoms, without vibrations. It takes metals and magnets. In our tests it missed 41 measured formation enthalpies by 0.05 eV per atom on average, and r²SCAN by 0.07. Twelve light insulators' cohesive energies were 0.1 to 0.4 eV per atom below the measurements in Goldzak et al. (2022). VASP gives the exchange and correlation energies. In a second check, our DFT code repeats them for the crystal and most elements, but no free atom. Our own scripts combine and extrapolate runs with several cutoffs, k-meshes, boxes and frozen cores.", "caveats": ["In our tests on six magnetic compounds with O, S or F and no f element, VASP's RPA missed the measured formation enthalpies by 0.05 eV per atom on average (r²SCAN by 0.08), and bound NiO 0.12 too weakly.", "The error is judged from the changes with the k-mesh and from tests against a second program. The cohesive energy's error also has an allowance for the free atoms, which is largest, and partly a guess, for an open d shell. Both errors leave out the RPA's own error.", "The RPA's orbitals, r²SCAN's and not PBEsol's, were chosen here partly because they matched measured energies and volumes slightly better, in tests that may have included this crystal."]}, "notes": ["VASP calculated the energy by the RPA, with exact exchange, on r²SCAN's orbitals, for the structure that r²SCAN+U relaxed, and moved no atom.", "In our tests on six magnetic compounds with O, S or F and no f element, VASP's RPA missed the measured formation enthalpies by 0.05 eV per atom on average (r²SCAN by 0.08), and bound NiO 0.12 too weakly. Our DFT code's RPA bound NiO and MnO 0.03 and 0.09 more weakly than VASP's did, so a formation energy's error allows 0.03 eV for each μB.", "The error is judged from the changes with the k-mesh and from tests against a second program. The cohesive energy's error also has an allowance for the free atoms, which is largest, and partly a guess, for an open d shell. Both errors leave out the RPA's own error. The calculations went as far as 80 k-points for FeF₂."], "structure": {"cell": {"a": 4.704, "c": 3.322}, "sites": [["Fe", "2a", 0, 0, 0], ["F", "4f", 0.3007, 0.3007, 0]], "relaxed_in": "r²SCAN+U (U = 2.5 eV on Fe)", "starting_structure": "a measured one from the Crystallography Open Database"}, "values": {"formation_energy_by_the_RPA_in_eV_per_atom": "-2.41 (from ferromagnetic bcc Fe and F₂ molecules)", "cohesive_energy_by_the_RPA_in_eV_per_atom": 4.29}, "notes_on_the_results": {"notes": ["Formation energy by the RPA: −2.41 ± 0.05 eV per atom, from ferromagnetic bcc Fe (space group Im-3m) and F₂ molecules, whose energies were found beforehand. r²SCAN makes the moments of metallic Fe too large, so the magnetic part of its energy is the RPA's on PBEsol's orbitals, which in VASP raises the metal's energy by 0.03 eV for each Fe atom. Solid Fe is as r²SCAN+rVV10 relaxed it.", "r²SCAN+U itself gives a formation energy of −2.537 eV per atom, from Fe's fitted energy and F₂'s fitted energy.", "Cohesive energy by the RPA: 4.29 ± 0.21 eV per atom, from free atoms, without zero-point motion. For comparison, it gives 4.2 ± 0.6 for ferromagnetic bcc Fe and 0.72 for F₂ molecules, in eV per atom.", "On the same structure as the RPA, exact exchange alone gives 3.4 eV per atom.", "FeF₂ was run with spin, in the magnetic order that it was relaxed in, and r²SCAN's orbitals give it up to 3.6 μB on an atom."], "on_the_method": {"uncertainty_of_the_calculation": {"formation energy": "0.05 eV per atom", "cohesive energy": "0.21 eV per atom"}}}, "run_times": {"this_calculation": ["Choice of k-meshes: 1 s on 4 vCPUs (Intel Xeon).", "VASP, r²SCAN ground state, 2 runs (6 atoms, spin-polarised): 29 s (12 k-points) and 2.6 min (432 k-points) on 16 vCPUs (AMD EPYC).", "VASP, RPA@r²SCAN total energy with its ground state (6 atoms, 12 k-points, 540 eV cutoff, all bands, 360 eV response cutoff, spin-polarised): 50 min on 32 vCPUs (AMD EPYC).", "VASP, RPA@r²SCAN total energy at reduced cutoffs with its ground state (6 atoms, 12 k-points, 400 eV cutoff, bands to 220 eV, 150 eV response cutoff, spin-polarised): 1.7 min on 16 vCPUs (AMD EPYC).", "VASP, RPA@r²SCAN total energy at reduced cutoffs with its ground state, 2 runs (6 atoms, 400 eV cutoff, bands to 220 eV, 150 eV response cutoff, spin-polarised): 4.0 min (36 k-points) and 20 min (80 k-points) on 32 vCPUs.", "Together these used 41 vCPU-hours."]}}